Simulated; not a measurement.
{"formula": "BaLaO2Cl", "space_group": "P4mm", "property": "relaxed structure and formation energy", "method": {"name": "r²SCAN+rVV10", "program": "dft"}, "notes": ["A learned potential took the relaxation's first steps, and DFT finished it. No distortion of lower symmetry was looked for, except any that an order of spins or orbitals brings, so the crystal may be unstable against one.", "The hull is built from a list of measured and predicted phases of these elements, in the same method. Most of those were relaxed by a learned potential and then loosely by DFT, which in a few left the potential's cell as it was.", "Our list of phases has no other structure of this formula, so none was compared.", "The gap in r²SCAN+rVV10 is typically 20 to 30% too narrow, by our tests."], "values": {"formation_energy_eV_per_atom": -3.29, "energy_above_hull_meV_per_atom": 81, "cohesive_energy_eV_per_atom": 5.98, "band_gap_eV": 3.49, "gap_is_direct": false, "least_direct_gap_eV": 3.78, "density_g_per_cm3": 4.52, "volume_Å3_per_atom": 25.27, "magnetic_order": "none", "dimensions_of_bonding": 3, "is_polar": true, "nearest_neighbours_Å": {"La–O": 2.32, "Ba–O": 2.61, "La–Cl": 2.97}, "neighbours": {"Ba": "4 O at 2.61 Å and 4 Cl at 3.41 Å", "La": "4 O at 2.32 Å and 1 Cl at 2.97 Å [LaO₄Cl square pyramid; 1 more Cl at 3.71 Å]", "O": "2 La at 2.32 Å (139° apart) and 2 Ba at 2.61 Å", "Cl": "1 La at 2.97 Å and 4 Ba at 3.41 Å"}, "shortest_distances_of_other_pairs_Å": {"Ba–La": 3.81}, "lowest_mixture_of_other_formulas": [{"formula": "BaLa2O4", "space_group": "Pnma", "share_of_atoms": 0.467, "formation_energy_eV_per_atom": -3.491, "structure_is_from": "the Materials Project"}, {"formula": "Ba4OCl6", "space_group": "P6_3mc", "share_of_atoms": 0.367, "formation_energy_eV_per_atom": -3.053, "structure_is_from": "the Materials Project"}, {"formula": "La2O3", "space_group": "P-3m1", "share_of_atoms": 0.167, "formation_energy_eV_per_atom": -3.738, "structure_is_from": "the Materials Project"}], "energy_above_that_mixture_meV_per_atom": 81}, "structure": {"cell": {"a": 4.349, "c": 6.679}, "sites": [["Ba", "1a", 0, 0, 0], ["La", "1b", 0.5, 0.5, 0.3365], ["O", "2c", 0.5, 0, 0.2152], ["Cl", "1b", 0.5, 0.5, 0.7805]], "relaxed_in": "r²SCAN+rVV10", "before_relaxation": {"source": "a calculated one from the Alexandria database", "space_group": "P4mm", "cell": {"a": 4.375, "c": 6.904}, "sites": [["Ba", "1a", 0, 0, 0], ["La", "1b", 0.5, 0.5, 0.3323], ["O", "2c", 0.5, 0, 0.2143], ["Cl", "1b", 0.5, 0.5, 0.7651]]}}, "notes_on_the_results": {"notes": ["Through its 4 O and 4 Cl, Ba shares faces with 4 Ba, edges with 4 La, and corners with 4 Ba and 4 La. Through its 4 O and 1 Cl, La shares edges with 4 Ba, and corners with 4 Ba and 4 La (La–O–La 139°).", "The formation energy is relative to bcc Ba, double hcp La, O₂ molecules and Cl₂ molecules.", "No moments survive from a start with parallel spins.", "The band gap is indirect, from A to Γ. The least direct gap lies at Γ."], "on_the_method": {"known_error": "On compounds with a large volume per atom in our tests, it missed measured formation enthalpies by 0.06 eV per atom and volumes by 1.7% on average. Its competing phases and elements may have used any of our builds. Put on one zero, their energies agreed within 0.13 meV per atom in nine of ten, but about one magnetic run in fifty ended in another state."}}, "run_times": {"relaxation_and_ground_state": ["The learned potential PET-MAD, first guess at the structure, which DFT may not use (5 atoms): 11 s on 4 vCPUs (AMD EPYC).", "r²SCAN+rVV10 single point, 2 runs (5 atoms): 11 s (294 k-points) and 15 s (72 k-points, spin-polarised) on 4 vCPUs (Intel Xeon).", "r²SCAN+rVV10 relaxation (5 atoms, 72 k-points, 5 steps): 9 s on 4 vCPUs (Intel Xeon).", "r²SCAN+rVV10 single point with band energies, 2 runs (5 atoms, 72 k-points): 6 s (bands at 14 k-points) and 13 s (bands at 63 k-points) on 4 vCPUs (Intel Xeon).", "Together these used 4.3 vCPU-minutes."]}}